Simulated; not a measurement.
{"reaction": "Ru(acac)3 + HF → RuF(acac)2 + Hacac", "what": "Exchange of acac in tris(acetylacetonato)ruthenium with HF, in the gas", "ligands": {"acac": "acetylacetonato"}, "about": "Each species is calculated as one uncharged molecule in vacuum, in its lowest form found, whatever its form in a real solid, liquid or vapour. Molecules are chosen to fill series, and some have never been made.", "series": ["Exchange of acac in M(acac)3 with HF, in the gas", "Exchange of acac in Ru(acac)3 with a co-reactant, in the gas"], "method": {"program": "The DFT code, in Gaussian basis sets, with all electrons and scalar relativity (X2C).", "structures": "Shapes, conformers and spins were searched with the learned potential OrbMol-v2. The lowest few of each spin were then relaxed in PBE0-D3(BJ), which also gave the harmonic vibrations. That used x2c-TZVPPall on C and H, and the energies' basis on other atoms.", "energies": "Single points on those structures, each with a search for lower electronic states, in x2c-TZVPPall (quadruple zeta from K on) with added diffuse functions, and with no counterpoise correction. Open shells are unrestricted, and so is a singlet where that lowers it. Each species has the spin that is lowest in ωB97M-V, which is the main method. ωB97M(2) is a double hybrid. Its second-order term can fail badly for a partly filled d shell, above all in the first row.", "thermal_terms": "An ideal gas at 1 bar, of rigid rotors with PBE0-D3(BJ)'s unscaled harmonic vibrations. The entropy of modes under about 100 cm⁻¹ is damped by Grimme's formula. Only one conformer counts, so entropies and free energies of floppy molecules are rough. All the methods share these terms, and the spin–orbit shift.", "charges_and_bond_orders": "Intrinsic charges and spin populations come from the DFT code's own form of intrinsic atomic orbitals, and bond orders are Wiberg–Mayer indices in similar orbitals.", "spin_orbit_coupling": "Its shift is that of self-consistent two-component PBE0, in a triple-zeta basis with spin–orbit core potentials on heavy atoms. A light degenerate radical has its first-order lowering instead, and a free F, Cl or Br atom has its hydride's shift plus that lowering (an atom's from the DFT code's built-in PBE atom)."}, "check_against_measurements": "This reaction counts as unchecked, as the check had too few cases like it. On 30 measured exchange enthalpies (nearly all the mean, per ligand, of replacing all of a centre's halides, methyls or hydrides with HF or water), ωB97M-V is off by a mean of 5 kJ/mol (11%), and passes the marks that were set beforehand.", "check_of_the_search": "Of 139 random reactions that were searched again, with 2.5 times the effort and other random starts, 0 of 263 species and 2 of 32 saddles came out over 4 kJ/mol lower. The largest fall in a barrier was 41 kJ/mol (13%). The reaction enthalpies moved by a mean of 0.1 kJ/mol (0.04%). That leaves out 1 whose repeat hadn't ended.", "products_less_reactants": {"enthalpy_at_298_K_kJ_per_mol": {"ωB97M-V": 123.2, "PBE0-D3(BJ)": 114.1, "r²SCAN-D4": 120.4, "ωB97M(2)": 139.1}, "agreement": "The 4 values agree on its sign. They span 25 kJ/mol, or 20% of ωB97M-V's.", "its_parts_kJ_per_mol": {"ωB97M-V electronic energy": 121.6, "spin–orbit shift": 0.2, "PBE0-D3(BJ) zero-point energy": 5.8, "heating to 298 K": -4.4}, "PBE0-D3(BJ)_entropy_at_298_K_J_per_mol_K": 73, "ωB97M-V_Gibbs_energy_at_1_bar_kJ_per_mol": {"298 K": 101, "500 K": 85, "700 K": 69}, "D3(BJ)_dispersion's_part_of_PBE0's_value_kJ_per_mol": 12.0}, "barrier": {"path": "One step, in the reactant's spin, in which one molecule of the co-reactant binds to the centre, and passes a hydrogen to the leaving ligand's donor atom. No other mechanism was searched, and one may be faster. Any complex of the two reactants isn't calculated here. Where a Lewis acid meets a base such as NH3 or H2O, the barrier from their complex can be higher by 100 kJ/mol or more.", "search": "It's the lowest found in 32 tries with the learned potential OrbMol-v2, refined in PBE0-D3(BJ). It was followed downhill to both sides in PBE0-D3(BJ) too.", "check_against_measurements": "This kind of step is unchecked, as the check had no such case. A check on 9 measured activation energies (of β-hydride elimination from alkyls of B, Al and Ga, and of the decay of SiH4, Si2H6 and GeH4) missed its marks, as only 5 gave a saddle in PBE0. With ωB97M-V added for such saddles, 9 of the same cases give one, and ωB97M-V is off by a mean of 10 kJ/mol (6.3%), and most on Si2H6, whose saddle lies under its products. Its changes between like molecules are 83% off, and too few are clear for a verdict.", "notes": ["In enthalpy the saddle lies below the separate products, so parting those takes more than this barrier."], "from_the_separate_reactants_to_the_saddle_without_tunnelling": {"enthalpy_at_298_K_kJ_per_mol": {"ωB97M-V": 75.4, "PBE0-D3(BJ)": 79.2, "r²SCAN-D4": 70.9, "ωB97M(2)": 86.2}, "agreement": "The 4 values agree on its sign. They span 15 kJ/mol, or 20% of ωB97M-V's.", "its_parts_kJ_per_mol": {"ωB97M-V electronic energy": 74.9, "spin–orbit shift": 0.2, "PBE0-D3(BJ) zero-point energy": 4.8, "heating to 298 K": -4.5}, "PBE0-D3(BJ)_entropy_at_298_K_J_per_mol_K": -136, "ωB97M-V_Gibbs_energy_at_1_bar_kJ_per_mol": {"298 K": 116, "500 K": 145, "700 K": 175}, "D3(BJ)_dispersion's_part_of_PBE0's_value_kJ_per_mol": -9.3}, "saddle_in_PBE0-D3(BJ)": {"imaginary_wavenumber_cm⁻¹": 154, "breaking": [{"bond": "F–H", "length_Å": 0.983, "order": 0.54}, {"bond": "Ru–O", "length_Å": 2.775, "order": 0.07}], "forming": [{"bond": "O–H", "length_Å": 1.397, "order": 0.24}, {"bond": "Ru–F", "length_Å": 2.448, "order": 0.12}], "moving_hydrogen's_intrinsic_charge_e": 0.45, "centre's_intrinsic_charge_e": 1.3, "atoms_Å": "Ru 0.000 0.000 0.000; C 0.669 -4.050 -1.033; C 0.853 -2.728 -0.354; O -0.067 -1.884 -0.601; C 1.947 -2.532 0.483; C 2.198 -1.393 1.262; C 3.360 -1.391 2.208; O 1.505 -0.339 1.270; H 0.571 -3.893 -2.109; H -0.264 -4.500 -0.687; H 1.492 -4.733 -0.837; H 2.631 -3.360 0.595; H 4.000 -0.535 1.988; H 2.988 -1.263 3.226; H 3.942 -2.308 2.149; C -3.835 2.058 2.055; C -2.424 1.965 1.554; O -1.726 0.998 1.931; C -1.915 2.977 0.723; C -0.627 2.970 0.199; C -0.109 4.208 -0.474; O 0.208 2.011 0.226; H -4.324 2.986 1.765; H -4.401 1.215 1.651; H -3.842 1.960 3.142; H -2.524 3.852 0.549; H 0.141 3.972 -1.511; H -0.823 5.029 -0.448; H 0.816 4.514 0.016; C -2.752 0.738 -3.151; C -1.458 0.546 -2.421; O -1.571 0.332 -1.182; C -0.248 0.631 -3.125; C 1.032 0.497 -2.598; C 2.223 0.631 -3.496; O 1.340 0.272 -1.381; H -2.607 0.915 -4.214; H -3.284 1.584 -2.711; H -3.377 -0.146 -3.010; H -0.315 0.825 -4.186; H 1.938 0.807 -4.530; H 2.846 1.456 -3.146; H 2.826 -0.277 -3.434; F -1.298 -1.261 1.649; H -1.666 -0.398 1.943"}}, "repeat_with_ωB97M-V's_structures": {"reaction": {"enthalpy_at_298_K_kJ_per_mol": {"ωB97M-V": 123.5, "PBE0-D3(BJ)": 116.0, "r²SCAN-D4": 123.3, "ωB97M(2)": 139.6}, "change_from_the_first_kJ_per_mol": {"ωB97M-V electronic energy": -0.8, "zero-point energy": 1.4}}}, "rates": {"method": "Transition-state theory for this one path, with no tunnelling or recrossing, for a free precursor molecule in 100 Pa of the co-reactant. It's capped where the step or its reverse would outrun the collisions of hard spheres 5 Å across. Where the two bind by over about 90 kJ/mol, most of the precursor can be held as their complex, and reacts more slowly than this. It's the forward rate alone, in the high-pressure limit, so a small molecule at a reactor's pressure can be far slower, and a surface far faster. The rates aren't checked against measurements, and an error of 10 kJ/mol changes one 8-fold at 300 °C. The methods share their entropies, whose error can be tenfold too, and isn't in the spread.", "200 °C": {"log10_of_the_rate_per_s": {"ωB97M-V": -5.6, "PBE0-D3(BJ)": -6.0, "r²SCAN-D4": -5.1, "ωB97M(2)": -6.8}, "spread_across_methods_in_powers_of_ten": 1.7, "in_ωB97M-V": {"set_by": "the saddle", "ΔH_kJ_per_mol": 74, "log10_of_the_prefactor_of_exp(−ΔH/RT)_per_s": 2.6}}, "300 °C": {"log10_of_the_rate_per_s": {"ωB97M-V": -4.1, "PBE0-D3(BJ)": -4.5, "r²SCAN-D4": -3.7, "ωB97M(2)": -5.1}, "spread_across_methods_in_powers_of_ten": 1.4, "in_ωB97M-V": {"set_by": "the saddle", "ΔH_kJ_per_mol": 74, "log10_of_the_prefactor_of_exp(−ΔH/RT)_per_s": 2.6}}, "400 °C": {"log10_of_the_rate_per_s": {"ωB97M-V": -3.1, "PBE0-D3(BJ)": -3.4, "r²SCAN-D4": -2.8, "ωB97M(2)": -4.0}, "spread_across_methods_in_powers_of_ten": 1.2, "in_ωB97M-V": {"set_by": "the saddle", "ΔH_kJ_per_mol": 74, "log10_of_the_prefactor_of_exp(−ΔH/RT)_per_s": 2.6}}}, "species": [{"species": "Ru(acac)3", "name": "tris(acetylacetonato)ruthenium", "formula": "C15H21O6Ru", "spin": "doublet", "⟨S²⟩_in_ωB97M-V": 0.754, "spins_tried": ["doublet", "quartet", "sextet"], "starts_relaxed": {"by the learned potential": 46, "by DFT, until clearly higher": 5}, "in_PBE0-D3(BJ)": {"bonds_to_the_centre": [{"ligand": "acac", "count": 2, "binds": "by 2 of its 2 possible donor atoms", "distances_Å": {"Ru–O": [1.992, 2.015]}, "sum_of_those_bonds'_orders": 0.89, "ligand's_intrinsic_charge_e": -0.42}, {"ligand": "acac", "count": 1, "binds": "by 2 of its 2 possible donor atoms", "distances_Å": {"Ru–O": [1.997, 1.998]}, "sum_of_those_bonds'_orders": 0.91, "ligand's_intrinsic_charge_e": -0.43}], "angles_degrees": {"O–Ru–O": [88, 89, 90, 91, 92, 94, 177, 178]}, "centre's_charge_e": {"intrinsic": 1.28, "Bader": 1.72}, "centre's_intrinsic_spin_population": 0.88, "dipole_moment_D": 0.67, "highest_filled_level_eV": -5.44, "orbital_gap_eV": 3.17, "zero_point_energy_kJ_per_mol": 894.8, "entropy_at_298_K_J_per_mol_K": 703, "strongest_harmonic_infrared_bands_[cm⁻¹,km/mol]": [[1308, 147], [1449, 367], [1473, 187], [1572, 1005], [1629, 1172]], "atoms_Å": "Ru 0.000 0.000 0.000; C 0.196 -4.225 -0.427; C 0.521 -2.854 0.081; O -0.286 -1.948 -0.304; C 1.616 -2.674 0.919; C 1.974 -1.474 1.554; C 3.116 -1.472 2.525; O 1.399 -0.363 1.404; H 0.167 -4.205 -1.518; H -0.802 -4.505 -0.085; H 0.914 -4.971 -0.095; H 2.200 -3.550 1.160; H 3.893 -0.799 2.158; H 2.772 -1.077 3.483; H 3.537 -2.464 2.672; C -3.201 0.790 2.716; C -2.027 1.035 1.817; O -1.442 -0.003 1.407; C -1.656 2.356 1.520; C -0.537 2.740 0.790; C -0.203 4.194 0.658; O 0.287 1.960 0.212; H -3.610 1.711 3.125; H -3.978 0.271 2.150; H -2.900 0.129 3.530; H -2.252 3.143 1.958; H -0.140 4.453 -0.400; H -0.935 4.833 1.147; H 0.783 4.376 1.092; C -2.418 0.765 -3.418; C -1.200 0.501 -2.585; O -1.428 0.377 -1.344; C 0.048 0.413 -3.209; C 1.277 0.167 -2.591; C 2.520 0.118 -3.427; O 1.469 -0.027 -1.353; H -2.181 0.887 -4.472; H -2.916 1.665 -3.051; H -3.119 -0.063 -3.297; H 0.064 0.550 -4.280; H 2.314 0.263 -4.486; H 3.212 0.890 -3.084; H 3.014 -0.845 -3.281"}}, {"species": "HF", "name": "hydrogen fluoride", "formula": "HF", "smiles": "F", "spin": "singlet"}, {"species": "RuF(acac)2", "name": "bis(acetylacetonato)fluororuthenium", "formula": "C10H14FO4Ru", "spin": "doublet", "⟨S²⟩_in_ωB97M-V": 0.754, "spins_tried": ["doublet", "quartet", "sextet"], "electronic_energies_of_other_low_spins_over_this_one_kJ_per_mol": {"quartet": {"ωB97M-V": 33.8, "PBE0-D3(BJ)": 23.6, "r²SCAN-D4": 22.4, "ωB97M(2)": 44.3}}, "starts_relaxed": {"by the learned potential": 74, "by DFT, until clearly higher": 5}, "in_PBE0-D3(BJ)": {"bonds_to_the_centre": [{"ligand": "F", "count": 1, "distances_Å": {"Ru–F": 1.895}, "bond_order": 0.59, "relaxed_force_constant_N_per_m": 341, "ligand's_intrinsic_charge_e": -0.59}, {"ligand": "acac", "count": 1, "binds": "by 2 of its 2 possible donor atoms", "distances_Å": {"Ru–O": [2.005, 2.006]}, "sum_of_those_bonds'_orders": 0.89, "ligand's_intrinsic_charge_e": -0.43}, {"ligand": "acac", "count": 1, "binds": "by 2 of its 2 possible donor atoms", "distances_Å": {"Ru–O": [1.937, 1.976]}, "sum_of_those_bonds'_orders": 1.13, "ligand's_intrinsic_charge_e": -0.31}], "angles_degrees": {"F–Ru–O": [90, 92, 96, 175], "O–Ru–O": [89, 96, 175]}, "centre's_charge_e": {"intrinsic": 1.33, "Bader": 1.7}, "centre's_intrinsic_spin_population": 0.86, "dipole_moment_D": 5.45, "highest_filled_level_eV": -5.8, "orbital_gap_eV": 3.42, "zero_point_energy_kJ_per_mol": 602.6, "entropy_at_298_K_J_per_mol_K": 583, "strongest_harmonic_infrared_bands_[cm⁻¹,km/mol]": [[1443, 234], [1473, 118], [1573, 629], [1612, 399], [1634, 285]], "atoms_Å": "Ru 0.000 0.000 0.000; F 1.661 0.777 0.475; C 1.435 -3.668 -1.635; C 0.457 -2.622 -1.200; O 0.942 -1.704 -0.478; C -0.890 -2.734 -1.569; C -1.915 -1.922 -1.093; C -3.339 -2.249 -1.415; O -1.757 -0.903 -0.347; H 2.201 -3.200 -2.256; H 1.940 -4.076 -0.758; H 0.960 -4.474 -2.190; H -1.167 -3.578 -2.184; H -3.427 -3.121 -2.060; H -3.805 -1.389 -1.899; H -3.885 -2.430 -0.487; C -2.120 3.633 0.465; C -1.374 2.510 -0.182; O -0.988 1.598 0.611; C -1.151 2.531 -1.562; C -0.462 1.576 -2.307; C -0.277 1.771 -3.780; O 0.067 0.503 -1.870; H -2.446 4.381 -0.254; H -1.476 4.104 1.211; H -2.986 3.232 0.994; H -1.535 3.381 -2.105; H -0.646 0.893 -4.312; H -0.791 2.659 -4.140; H 0.789 1.858 -3.998"}}, {"species": "Hacac", "name": "acetylacetone (enol)", "formula": "C5H8O2", "smiles": "CC(=O)/C=C(/C)O", "spin": "singlet"}], "run_times": ["search over shapes, conformers and spins, with the learned potential OrbMol-v2, 4 runs (2 to 43 atoms): 10 to 399 s each on 4 vCPUs (AMD EPYC, Intel Xeon).", "PBE0-D3(BJ) relaxations and vibrations, in the DFT code (43 atoms): 1,766 s on 32 vCPUs (AMD EPYC).", "single points in four functionals, with PBE0's charges and bond orders, in the DFT code, 3 runs (43 to 45 atoms): 400 to 734 s each on 32 vCPUs (AMD EPYC).", "PBE0-D3(BJ) relaxations and vibrations, in the DFT code, 2 runs (2 to 15 atoms): 4 to 47 s each on 4 vCPUs (AMD EPYC).", "single points in four functionals, with PBE0's charges and bond orders, in the DFT code, 4 runs (2 to 15 atoms): 6 to 73 s each on 4 vCPUs (AMD EPYC).", "PBE0-D3(BJ) relaxations and vibrations, in the DFT code (30 atoms): 2,509 s on 16 vCPUs (AMD EPYC).", "single points in four functionals, with PBE0's charges and bond orders, in the DFT code, 3 runs (30 atoms): 428 to 947 s each on 16 vCPUs (AMD EPYC, Intel Xeon).", "PBE0 single points without and with spin–orbit coupling, in the DFT code, 3 runs (30 to 45 atoms): 164 to 345 s each on 16 vCPUs (AMD EPYC).", "PBE0 single points without and with spin–orbit coupling, in the DFT code, 2 runs (2 to 15 atoms): 3 to 7 s each on 4 vCPUs (AMD EPYC).", "search for the saddle point, with the learned potential OrbMol-v2 (45 atoms): 1,574 s on 4 vCPUs (AMD EPYC).", "PBE0-D3(BJ) saddle search and vibrations, in the DFT code (45 atoms): 2,284 s on 32 vCPUs (AMD EPYC).", "ωB97M-V relaxation and vibrations, in the DFT code, 2 runs (30 to 43 atoms): 1,440 to 1,954 s each on 32 vCPUs (AMD EPYC).", "ωB97M-V relaxation and vibrations, in the DFT code (2 atoms): 7 s on 4 vCPUs (AMD EPYC).", "ωB97M-V relaxation and vibrations, in the DFT code (15 atoms): 200 s on 8 vCPUs (Intel Xeon)."]}